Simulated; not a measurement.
{"formula": "LaTi0.25Sc0.75O3", "space_group": "Pnma", "property": "random alloy", "of": {"alloy": "LaTi1-xScxO3", "x": 0.75}, "method": {"name": "r²SCAN+U (U = 1.4 eV on Ti) on a special quasirandom cell of 80 atoms, at 0 K and without the entropy of mixing; the gap is HSE06's without spin–orbit coupling, from that cell's highest filled level to its lowest empty one", "program": "The DFT code, and icet 4.0 for the arrangement", "known_error": "In our tests on seven magnetic oxides of Ti or V, HSE06's gap was 0.9 to 2.2 eV wider than the measured one."}, "notes": ["The gap is that of one small arrangement, whose outermost levels may lie on a few atoms, so it can differ in a larger cell.", "In our tests two codes' mixing energies differed by up to 1.3 meV per atom, which here would be 0.03 eV in the interaction parameter.", "HSE06 can hold up the moments of an open d shell, and open a false gap in a compound that is really a metal, or make a real gap far too wide.", "r²SCAN+U can choose the wrong magnetic order for an end member, or give one to a crystal that really has none.", "The cell holds only 4 Ti atoms, so it is a rough stand-in for a random alloy.", "The distances are means over each shared site's 6 nearest atoms.", "The formation energy is relative to double hcp La, hcp Sc (ferromagnetic in r²SCAN, unlike the real metal; the moments lower that metal by about 40 meV per Sc atom), Ti's fitted energy and O₂'s fitted energy."], "caution": "Some of these results are doubtful; see the notes after them.", "structure": {"cell": {"a": 5.761, "b": 8.045, "c": 5.672}, "sites": [["La", "4c", 0.046, 0.25, 0.4896], [{"Ti": 0.25, "Sc": 0.75}, "4a", 0, 0, 0], ["O", "4c", 0.4734, 0.25, 0.5951], ["O", "8d", 0.2038, 0.5501, 0.7054]], "relaxed_in": "r²SCAN+U", "starting_structure": "one between the relaxed LaTiO3 and LaScO3, both begun in the structure of LaTiO3, which is a measured one from the Crystallography Open Database"}, "values": {"band_gap_eV": 2.37, "mixing_energy_meV_per_atom": 2.4, "interaction_parameter_eV_per_shared_site": 0.065, "formation_energy_eV_per_atom": -3.833, "net_spin_moment_μB_per_atom": 0.0, "mean_sizes_of_spin_moments_in_atomic_spheres_μB": {"Ti": 0.66}, "density_g_per_cm3": 5.88, "volume_Å3_per_atom": 13.14, "volume_above_vegards_law_percent": 0.0, "mean_nearest_neighbour_distances_Å": {"Ti–O": 2.06, "Sc–O": 2.1}}, "ground_state": {"method": "r²SCAN+U", "program": "dft", "energy_above_hull_meV_per_atom": 2}, "notes_on_the_results": {"notes": ["The cell's spins were started in the antiferromagnetic order that was found for LaTiO3, with its ions' orbitals filled as in the end members. No other start was tried, so a lower state may exist, and a real alloy's spins may be disordered. The mixing energy is taken from each end member's own lowest state, which for LaScO3 has no moments.", "A U can give moments to a compound with one d electron that really has none, as it does the metal SrVO₃, and VO₂, whose ions really pair. An end member here has similarly small moments, so the alloy's values may share that doubt.", "The structure is the supercell's average, in LaTiO3's symmetry, and the atoms lie up to 0.10 Å from its sites. A learned potential took the relaxation's first steps, and DFT finished it."]}, "run_times": {"this_property": ["r²SCAN+U single point, 11 runs (20 atoms): from 8 s (72 k-points, light settings) to 18 s (90 k-points, spin-polarised, light settings) on 4 vCPUs (AMD EPYC), summing to 2.7 min.", "r²SCAN+U single point, 20 runs (spin-polarised): from 9 s (20 atoms, 72 k-points, light settings) to 35 s (20 atoms, 150 k-points) on 16 vCPUs (AMD EPYC), summing to 6.9 min.", "r²SCAN+U search for the lowest filling of the orbitals, 2 runs (20 atoms, 18 k-points, spin-polarised, light settings): 11 to 94 s each on 4 vCPUs (AMD EPYC).", "r²SCAN+U relaxation, 3 runs (20 atoms, spin-polarised): from 22 s (36 k-points, 8 steps) to 52 s (72 k-points, 9 steps) on 16 vCPUs (AMD EPYC), summing to 1.7 min.", "r²SCAN+U single point with band energies, 2 runs (20 atoms, 150 k-points, spin-polarised): 21 s (bands at 43 k-points) and 26 s (bands at 96 k-points) on 16 vCPUs (AMD EPYC).", "The learned potential PET-MAD, first guess at the structure, which DFT may not use (20 atoms): 11 s on 4 vCPUs (AMD EPYC).", "r²SCAN single point, 3 runs (20 atoms): from 16 s (36 k-points, spin-polarised) to 19 s (150 k-points) on 4 vCPUs (AMD EPYC), summing to 52 s.", "r²SCAN relaxation, 2 runs (20 atoms, 5 steps): 16 s (24 k-points) and 17 s (36 k-points) on 4 vCPUs (AMD EPYC).", "r²SCAN single point with band energies, 3 runs (20 atoms, 150 k-points): from 9 s (bands at 19 k-points) to 12 s (bands at 72 k-points) on 16 vCPUs (AMD EPYC), summing to 31 s.", "The learned potential PET-OMat, relaxations of the shaken end members, with the choice of their supercell (80 atoms): 33 s on 4 vCPUs (Intel Xeon).", "icet and the learned potential PET-OMat, search for a special quasirandom structure, and its relaxation to start DFT from (80 atoms): 30 s on 4 vCPUs (Intel Xeon).", "r²SCAN+U relaxation (80 atoms, 12 k-points, spin-polarised, 6 steps): 4.2 min on 16 vCPUs (AMD EPYC).", "r²SCAN+U single point (80 atoms, 48 k-points, spin-polarised): 7.6 min on 16 vCPUs (AMD EPYC).", "r²SCAN+U single point with band energies, 2 runs (80 atoms, 48 k-points, spin-polarised): 11 min (bands at 29 k-points) and 16 min (bands at 80 k-points) on 16 vCPUs (AMD EPYC).", "HSE06 single point with band energies (80 atoms, 4 k-points, bands at 1 k-point, spin-polarised): 2.4 min on 32 vCPUs (AMD EPYC).", "Together these used 15 vCPU-hours.", "Its runs, timed or not, include those on its pure end members."]}}